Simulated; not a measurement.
{"formula": "MgHfZr2", "space_group": "R3m", "property": "optical response and colour of a metal", "method": {"name": "r²SCAN", "program": "dft", "known_error": "In our tests on 21 metals, its reflectance near 633 nm missed the measured one by 4 percentage points in the median, but by 19 to 28 in copper, TiN and AuAl₂, and in an earlier test by 38 in VN."}, "notes": ["The spectrum is that of independent particles, without local fields or spin–orbit coupling. The free electrons' damping isn't calculated, but taken as 0.1 eV. The transitions between bands are smeared by 0.1 eV, and their lifetimes, which would smooth peaks and dips, are left out.", "A reflectance is a flat surface's at normal incidence, and the colour is that of its mirror reflection in daylight. They and ε are means over polarisations. The film is free-standing and has that mean ε, and the sunlight is AM1.5G. The sphere is far smaller than the wavelength, and a value for a range is a mean over photon energy.", "The lowest plasmon is taken as the first energy at which ε₁ rises through zero with an ε₂ under 2, or under 5 if that zero is sharp. The strongest peak of energy loss can lie far higher. Over 8 eV ε₁ often grazes zero, so the plasmon can be many eV wide, and another zero could have counted. Its energy hasn't been tested against measurement."], "structure": {"cell": {"a": 3.181, "c": 31.61}, "sites": [["Mg", "3a", 0, 0, 0], ["Hf", "3a", 0, 0, 0.1664], ["Zr", "3a", 0, 0, 0.5801], ["Zr", "3a", 0, 0, 0.7525]], "relaxed_in": "r²SCAN", "starting_structure": "a calculated one from the Alexandria database"}, "values": {"unscreened_plasma_energy_of_free_electrons_eV": 3.97, "least_unscreened_plasma_energy_over_polarisations_eV": 2.41, "polarisation_of_plasmon_and_onset": "across c", "lowest_plasmon_eV": 15.04, "interband_onset_eV": null, "reflectance_percent": {"450 nm": 53, "550 nm": 61, "633 nm": 62, "650 nm": 61}, "permittivity_at_633_nm": {"ε1": -7.1, "ε2": 21}, "interband_ε2": {"0.5 eV": 86, "0.75 eV": 52, "1 eV": 45, "1.25 eV": 35, "1.5 eV": 26, "2 eV": 20, "3 eV": 12, "5 eV": 7.1}, "plasmonic_quality_−ε1/ε2_at_633_nm": 0.34, "colour_CIELAB": {"L*": 82, "a*": 1, "b*": 7, "C*": 7}, "sunlight_absorbed_by_an_opaque_piece_percent": 36, "daylight_through_a_10_nm_film_percent": 26, "width_of_hyperbolic_range_eV": 0.0, "absorption_of_a_small_sphere_in_water_um2_per_um3": {"400 to 700 nm": 18, "700 to 1350 nm": 4.6}, "mean_interband_ε2_from_800_to_2500_nm": 46}, "ground_state": {"method": "r²SCAN", "program": "dft", "energy_above_hull_meV_per_atom": 96, "magnetic_order": "none"}, "notes_on_the_results": {"notes": ["The free electrons' plasma energy is 3.97 eV (4.6 across c and 2.4 along c). The plasmon is given for light polarised across c, where the crystal conducts best. With the transitions between bands, the lowest plasmon lies at 15.04 eV, where that polarisation's ε₁ rises through zero and ε₂, with the free electrons' part, is 0.54.", "For light polarised across c, the ε₂ of the transitions between bands is already over 1 at 0.3 eV, the lowest energy that is looked at, so no onset is given. A clear window, in which it stays under 1 just above the plasmon, is looked for only where the plasmon lies under 5 eV.", "At 633 nm, depending on the polarisation, it reflects 59% across c and 67% along c, a contrast of 8 points.", "The absorption of a small sphere of it in water has no strong, clear peak between 0.5 and 5 eV, but rises to 75 μm² per μm³ by 5 eV. The sphere's plasmon needs ε₁ near −3.5 and a small ε₂.", "From 0.3 eV, the lowest energy that is looked at, to 0.63 eV, ε₁ is negative for one polarisation and positive for another, and that is the widest of several such stretches. But to count as hyperbolic it has to be larger in size than ε₂ in both, and no such range is 0.05 eV wide. Within that stretch it comes nearest at 0.48 eV, where ε is −85 + 105i across c and 18 + 96i along c."]}, "run_times": {"this_property": ["r²SCAN single point with independent-particle optics (4 atoms, 784 k-points, 74 bands, k·p interpolation between the k-points): 65 s on 4 vCPUs (Intel Xeon)."]}}